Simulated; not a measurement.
{"formula": "Mg5ZnIn", "space_group": "P4/mmm", "property": "relaxed structure and formation energy", "method": {"name": "r²SCAN", "program": "dft", "known_error": "On alloys and other crystals with few anions or none in our tests, it missed measured formation enthalpies by 0.05 eV per atom and volumes by 1.5% on average. Its competing phases and elements may have used any of our builds. Put on one zero, their energies agreed within 0.13 meV per atom in nine of ten, but about one magnetic run in fifty ended in another state."}, "notes": ["A learned potential took the relaxation's first steps, and DFT finished it. No distortion of lower symmetry was looked for, except any that an order of spins or orbitals brings, so the crystal may be unstable against one.", "The hull is built from a list of measured and predicted phases of these elements, in the same method. Most of those were relaxed by a learned potential and then loosely by DFT, which in a few left the potential's cell as it was.", "The states at the Fermi level are averaged over about 0.1 eV.", "A label such as Mg1 counts that element's sites, in the structure's order.", "The formation energy is relative to hcp Mg, hcp Zn and tetragonal In.", "Our list of phases has no other structure of this formula, so none was compared."], "structure": {"cell": {"a": 4.531, "c": 7.553}, "sites": [["Mg", "1a", 0, 0, 0], ["Mg", "4i", 0, 0.5, 0.2919], ["Zn", "1d", 0.5, 0.5, 0.5], ["In", "1c", 0.5, 0.5, 0]], "relaxed_in": "r²SCAN", "before_relaxation": {"source": "a calculated one from the Alexandria database", "space_group": "P4/mmm", "cell": {"a": 4.567, "c": 7.618}, "sites": [["Mg", "1a", 0, 0, 0], ["Mg", "4i", 0, 0.5, 0.2922], ["Zn", "1d", 0.5, 0.5, 0.5], ["In", "1c", 0.5, 0.5, 0]]}}, "values": {"formation_energy_eV_per_atom": -0.032, "energy_above_hull_meV_per_atom": 67, "cohesive_energy_eV_per_atom": 1.81, "band_gap_eV": 0.0, "states_at_fermi_level_per_eV_per_atom": 0.37, "unenhanced_sommerfeld_coefficient_mJ_per_K2_per_mol_of_atoms": 0.87, "density_g_per_cm3": 3.23, "volume_Å3_per_atom": 22.15, "magnetic_order": "none", "dimensions_of_bonding": 3, "is_polar": false, "nearest_neighbours_Å": {"Mg–Zn": 2.76, "Mg–Mg": 3.14, "Mg–In": 3.16}, "neighbours": {"Mg1": "8 Mg at 3.16 Å and 4 In at 3.20 Å [cuboctahedron]", "Mg2": "2 Zn at 2.76 Å (111° apart), 7 Mg (1 at 3.14, 2 at 3.16 and 4 at 3.20 Å) and 2 In at 3.16 Å", "Zn": "8 Mg at 2.76 Å [cube]", "In": "12 Mg (8 at 3.16 and 4 at 3.20 Å) [cuboctahedron]"}, "shortest_distances_of_other_pairs_Å": {"Zn–In": 3.78}, "lowest_mixture_of_other_formulas": [{"formula": "Mg3In", "space_group": "Pm-3m", "share_of_atoms": 0.571, "formation_energy_eV_per_atom": -0.111, "structure_is_from": "the Materials Project"}, {"formula": "MgZn2", "space_group": "P6_3/mmc", "share_of_atoms": 0.214, "formation_energy_eV_per_atom": -0.165, "structure_is_from": "the Materials Project"}, {"formula": "Mg", "share_of_atoms": 0.214}], "energy_above_that_mixture_meV_per_atom": 67}, "notes_on_the_results": {"notes": ["No moments survive from a start with parallel spins."]}, "run_times": {"relaxation_and_ground_state": ["The learned potential PET-MAD, first guess at the structure, which DFT may not use (7 atoms): 9 s on 4 vCPUs (AMD EPYC).", "r²SCAN single point, 4 runs (7 atoms): from 10 s (192 k-points, light settings) to 19 s (576 k-points) on 4 vCPUs (Intel Xeon), summing to 61 s.", "r²SCAN relaxation (7 atoms, 256 k-points, 4 steps): 27 s on 4 vCPUs (Intel Xeon).", "r²SCAN relaxation (7 atoms, 576 k-points, 5 steps): 8 s on 16 vCPUs (AMD EPYC).", "r²SCAN single point with band energies (7 atoms, 294 k-points, bands at 129 k-points): 22 s on 4 vCPUs (Intel Xeon).", "Together these used 10 vCPU-minutes."]}}